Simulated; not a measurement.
{"formula": "KYZnSe3", "space_group": "Cmcm", "property": "orbital make-up of the electronic states", "method": {"name": "r²SCAN+rVV10, with Löwdin's projections of the states", "program": "our DFT code", "known_error": "In our tests on 61 crystals, our DFT code and VASP agreed within 0.05 eV on a centre and 1 point on a share nine times in ten, but another choice of orbitals often changes a share by 10 to 60% of itself, and typically moves a centre by 0.1 eV, or by 0.3 for an early metal's d and 0.7 for a metal's p."}, "notes": ["Our DFT code projects the states on free atoms' orbitals, made orthogonal by Löwdin's method, and our own script averages over energy, so counts and shares are approximate.", "A shell's centre is the mean energy of the middle 80% of its filled states, over all its element's atoms, and its marks are the means around their 10% and 90% points. Its count includes its share of the bonds, so a formally empty shell has one too.", "In our tests against measurement (in arXiv:1505.05245 and arXiv:2007.11150), r²SCAN put the d states of Zn and Cd 1.6 to 3.2 eV too high.", "Energies are from the valence-band top, and states are counted down to −17 eV. A shell may have gaps between its marks, so its centre is a mean and needn't be a level. Weight in a distant band can pull a mark far out, and the centre too.", "The shares of the highest filled and the lowest empty state are means over any states that are degenerate with them. Those within 0.3 eV can differ, since a flatter band nearby can outweigh that state.", "The rest of the states lies in shells that aren't named, such as most elements' outer s, or in no orbital, as between the atoms. Most metals' empty p shells aren't projected on, so their neighbours' counts and shares take in part of that weight.", "The d shell of Y is wide enough to take in part of the neighbours' states, so its weight in the filled states can be too high.", "These states are calculated without spin–orbit coupling, which would split Se 4p.", "The remaining notes are on the crystal's structure and ground state.", "The gap in r²SCAN+rVV10 is typically 20 to 30% too narrow, by our tests."], "structure": {"cell": {"a": 4.098, "b": 14.406, "c": 10.875}, "sites": [["K", "4c", 0, 0.2536, 0.25], ["Y", "4a", 0, 0, 0], ["Zn", "4c", 0, 0.5381, 0.25], ["Se", "4c", 0, 0.9339, 0.25], ["Se", "8f", 0, 0.3703, 0.5633]], "relaxed_in": "r²SCAN+rVV10", "starting_structure": "a calculated one from the Alexandria database"}, "values": {"filled_shells": {"K 3p": {"electrons_per_atom": 6.0, "centre_eV": -13.28, "lower_mark_eV": -13.4, "upper_mark_eV": -13.0}, "Y 4d": {"electrons_per_atom": 1.8, "centre_eV": null, "lower_mark_eV": null, "upper_mark_eV": -1.1}, "Zn 3d": {"electrons_per_atom": 10.0, "centre_eV": -6.46, "lower_mark_eV": -6.6, "upper_mark_eV": -6.3}, "Se 4p": {"electrons_per_atom": 4.9, "centre_eV": -1.81, "lower_mark_eV": -3.7, "upper_mark_eV": -0.6}}, "shares_within_0.3_eV_of_the_valence_band_top_percent": {"Se 4p": 95, "Zn 3d": 2, "Y 4d": 1, "the rest": 2}, "shares_within_0.3_eV_of_the_conduction_band_bottom_percent": {"Y 4d": 68, "Se 4p": 11, "the rest": 21}, "shares_of_the_highest_filled_state_percent": {"Se 4p": 97, "Zn 3d": 2, "the rest": 1}, "shares_of_the_lowest_empty_state_percent": {"Y 4d": 74, "Se 4p": 7, "the rest": 18}}, "ground_state": {"method": "r²SCAN+rVV10", "program": "our DFT code", "energy_above_hull_meV_per_atom": 19, "magnetic_order": "none"}, "notes_on_the_results": {"notes": ["Part of Y 4d lies far down, among the s bands, which pull its lower mark down to −11.1 eV, and can pull its centre too, which comes out at −3.03 eV, so neither is given as a value.", "The highest energy at which K 3p holds most of the states is −13.17 eV, and the next band begins 0.20 eV above that."]}, "run_times": {"this_property": ["Our DFT code, r²SCAN+rVV10 single point with density of states (12 atoms, 147 k-points, 980-point k-mesh for the density of states): 51 s on 16 vCPUs (Intel Xeon)."]}}